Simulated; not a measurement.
{"formula": "BaSbO2Cl", "space_group": "Cmcm", "property": "point defect", "of": {"defect": "F on O's site"}, "method": {"name": "HSE06 supercell at one k-point, with the atoms held where r²SCAN left them after a search in PBEsol, and corrected for its size", "program": "VASP 6.6.1, with our DFT code for the band gap and the permittivities, and pydefect 0.10.1 for the correction"}, "notes": ["Charges from +1 to −3 were calculated, in a supercell of 60 atoms whose images lie 11.1 Å apart. There, at one mean-value k-point, away from Γ, VASP relaxed 18 defect structures with PBEsol, and then, with r²SCAN, the best at each charge that the defect held. A relaxation stops, often at its first step in the second functional, once it is predicted to gain under 4 meV more in the first or 8 meV in the second, and that gain is counted. One that runs out of steps may have up to 50 meV left. The size correction (after Kumagai and Oba) uses a static permittivity of 9.1 to 12.3 by axis.", "The study in r²SCAN has these doubts. A charge more negative than −1 would be unusual for this defect, and isn't counted. Its last electrons may be trapped on the host's atoms beside it. Whether a charge more negative than −1 is stable isn't known, since that turns on an energy that this method can't give. The hybrid ran only on its structures, so a level beside a charge of −2 isn't settled here either.", "The remaining notes are on the crystal's structure and ground state.", "The gap in r²SCAN is typically 20 to 30% too narrow, by our tests."], "caution": "Some of these results are doubtful; see the notes after them.", "structure": {"cell": {"a": 5.88, "b": 12.924, "c": 5.544}, "sites": [["Ba", "4c", 0, 0.1278, 0.25], ["Sb", "4c", 0, 0.4311, 0.25], ["O", "8e", 0.2837, 0, 0], ["Cl", "4c", 0, 0.7518, 0.25]], "relaxed_in": "r²SCAN", "starting_structure": "a measured one from the Crystallography Open Database"}, "values": {"host_band_gap_eV": 3.98, "stable_charges": [1, -1], "further_charges_may_be_stable": true, "transition_levels": [{"charges": "+1/-1", "above_valence_band_eV": 2.82, "below_conduction_band_eV": 1.16}]}, "ground_state": {"method": "r²SCAN", "program": "our DFT code", "energy_above_hull_meV_per_atom": 0, "magnetic_order": "none"}, "notes_on_the_results": {"notes": ["VASP then ran HSE06 on five of the defect's structures and on the perfect cell, with the atoms held. Those are the states that were stable in r²SCAN or might become so, and the hybrid hasn't tested any other charge. The valence-band top is the perfect cell's highest level, moved by r²SCAN's step from its k-point to the true top, and the gap of 4.0 eV is HSE06's by our DFT code. These values leave out spin–orbit coupling, which narrows the ground state's gap by 0.02 eV.", "As the Fermi level rises through the gap, the defect's charge seems to go from +1 to −1, then −2. (+1/−1) lies 2.82 eV above the valence-band top and 1.16 eV below the conduction-band bottom. It takes more than one electron at once (negative U), and there the charge 0 lies 0.12 eV higher. (−1/−2) isn't settled, and came out 3.64 eV above the valence-band top and 0.34 eV below the conduction-band bottom.", "Counting from the valence-band top, the study from r²SCAN's energies, in the same gap, has (+1/−1) at 2.72 eV; (−1/−2) at 3.65 eV. Not all of that study's levels are settled.", "At a charge of +1, it has 2 Sb at 2.32 to 2.38 Å, 3 O at 2.54 to 2.76 Å and 2 Ba at 2.70 Å, where O had 2 Sb at 2.08 Å, 3 O at 2.54 to 2.77 Å and 2 Ba at 2.73 Å. At a charge of −1, it has 3 O at 2.51 to 2.85 Å, 3 Ba at 2.55 to 2.86 Å, 1 Sb at 2.58 Å and 1 Cl at 2.82 Å, where O had 2 Sb at 2.08 Å and 2 Ba at 2.73 Å (of which 1 Sb is now 3.98 Å away), and lies 2.0 Å off the site. At a charge of −2, with one unpaired electron and 55% of the atoms' spin on two Sb, it has 3 Ba at 2.57 to 2.79 Å, 3 O at 2.57 to 2.78 Å, 1 Sb at 2.67 Å and 1 Cl at 2.83 Å, where O had 2 Sb at 2.08 Å and 2 Ba at 2.73 Å (of which 1 Sb is now 4.01 Å away), and lies 2.0 Å off the site.", "At a charge of −1 and −2 it has moved so far that it is really an interstitial beside a vacancy. Only the nearest neighbours are listed, so longer bonds may be left out.", "HSE06 often makes so wide a gap too narrow, by a few tenths of an eV or, in the widest, by over 2 eV, so levels may lie further from one edge or both than is given, and one just inside the true gap may be missed."], "on_the_method": {"known_error": "Twenty donors' levels were 0.13 eV from measured ones on average, but the eight deeper than 0.1 eV were 0.3 off and the worst 1.2."}}, "run_times": {"this_property": ["Our DFT code, r²SCAN single point (10 atoms, 48 k-points): 7 s on 4 vCPUs (AMD EPYC).", "Our DFT code, HSE06 single point with band energies (10 atoms, 36 k-points, bands at 3 k-points): 43 s on 16 vCPUs (AMD EPYC).", "Our DFT code, r²SCAN single point with band energies (10 atoms, 90 k-points, bands at 4 k-points): 10 s on 4 vCPUs (AMD EPYC).", "Our DFT code, r²SCAN DFPT Γ-point phonons, permittivity and Born charges with their ground state (10 atoms, 48 k-points, further k-points of its own for the field's response): 26 s on 16 vCPUs (AMD EPYC).", "pydefect, finite-size charge corrections, 23 runs: 2 to 3 s each on 4 vCPUs, summing to 57 s.", "Its runs, timed or not, include those on the perfect crystal, and the semilocal search for the defect's structures."]}}